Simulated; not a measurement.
{"formula": "As2O5", "space_group": "P4_12_12", "property": "point defect", "of": {"defect": "Si on As's site", "site": ["As", "4a", 0.7159, 0.7159, 0]}, "method": {"name": "HSE06 supercell at one k-point, with the atoms held where r²SCAN left them after a search in PBEsol, and corrected for its size", "program": "VASP 6.6.1, with our DFT code for the band gap and the permittivities, and pydefect 0.10.1 for the correction", "known_error": "Only two deep acceptors' levels were checked, which were 0.06 and 0.13 eV deeper than measured; it binds localised holes less deeply than our study in r²SCAN, by up to 2 eV in the widest gaps."}, "notes": ["Charges from +1 to −1 were calculated, in a supercell of 84 atoms whose images lie 9.8 Å apart. There, at one mean-value k-point, away from Γ, VASP relaxed twelve defect structures with PBEsol, and then, with r²SCAN, the best at each charge that the defect held. A relaxation stops, often at its first step in the second functional, once it is predicted to gain under 4 meV more in the first or 8 meV in the second, and that gain is counted. One that runs out of steps may have up to 50 meV left. The size correction (after Kumagai and Oba) uses a static permittivity of 8.1 to 10.7 by axis. Of two sites it is on the one that is lowest at a charge of −1, by 0.13 eV in PBEsol. Its other charges were started only there, and on another site its levels may differ.", "Only the nearest neighbours are listed, so longer bonds may be left out.", "The remaining notes are on the crystal's structure and ground state.", "A measured crystal that otherwise matches it is reported with a distortion to a lower symmetry, which the calculated one lacks.", "The gap in r²SCAN is typically 20 to 30% too narrow, by our tests."], "caution": "Some of these results are doubtful; see the notes after them.", "values": {"host_band_gap_eV": 3.69, "stable_charges": [0, -1], "further_charges_may_be_stable": true, "transition_levels": [{"charges": "0/-1", "above_valence_band_eV": 0.75, "below_conduction_band_eV": 2.94}]}, "structure": {"cell": {"a": 8.609, "c": 4.634}, "sites": [["As", "4a", 0.0978, 0.0978, 0], ["As", "4a", 0.7159, 0.7159, 0], ["O", "4a", 0.4444, 0.4444, 0], ["O", "8b", 0.0244, 0.7552, 0.6742], ["O", "8b", 0.1554, 0.264, 0.7692]], "relaxed_in": "r²SCAN", "starting_structure": "a measured one from the Crystallography Open Database"}, "ground_state": {"method": "r²SCAN", "program": "our DFT code", "energy_above_hull_meV_per_atom": 0, "magnetic_order": "none"}, "notes_on_the_results": {"notes": ["VASP then ran HSE06 on two of the defect's structures and on the perfect cell, with the atoms held. Those are the states that were stable in r²SCAN or might become so, and the hybrid hasn't tested any other charge. The valence-band top is the perfect cell's highest level, moved by r²SCAN's step from its k-point to the true top, and the gap of 3.7 eV is HSE06's by our DFT code.", "As the Fermi level rises through the gap, the defect's charge goes from 0 to −1. (0/−1) lies 0.75 eV above the valence-band top and 2.94 eV below the conduction-band bottom. No positive state was found to be stable in the gap (but no starting structure put a second hole into the first one's distortion).", "Counting from the valence-band top, the study from r²SCAN's energies, in the same gap, has (0/−1) at 1.28 eV. That study's energy at a charge of 0 isn't plain r²SCAN's, whose self-interaction tends to spread a carrier. The trapped hole's energy is taken from its orbital, as calculated in the same structure without that carrier.", "At a charge of −1, it has 4 O at 1.61 to 1.63 Å, where As had 4 O at 1.68 to 1.70 Å. At a charge of 0, with one unpaired electron and 61% of the atoms' spin on one O, it has 4 O at 1.59 to 1.68 Å, where As had 4 O at 1.68 to 1.70 Å.", "With self-interaction taken out, the study in r²SCAN traps a hole 1.28 eV from the valence-band top, at a charge of 0. Methods can differ by half an eV or more on such a carrier, even on one structure.", "HSE06 often makes so wide a gap too narrow, by a few tenths of an eV or, in the widest, by over 2 eV, so levels may lie further from one edge or both than is given, and one just inside the true gap may be missed."]}, "run_times": {"this_property": ["Our DFT code, r²SCAN single point (28 atoms, 24 k-points): 13 s on 4 vCPUs (AMD EPYC).", "Our DFT code, HSE06 single point (28 atoms, 45 k-points): 75 s on 16 vCPUs (AMD EPYC).", "Our DFT code, r²SCAN single point with band energies (28 atoms, 64 k-points, bands at 4 k-points): 26 s on 4 vCPUs (AMD EPYC).", "Our DFT code, r²SCAN DFPT Γ-point phonons, permittivity and Born charges with their ground state (28 atoms, 54 k-points, further k-points of its own for the field's response): 1.9 min on 16 vCPUs (AMD EPYC).", "pydefect, finite-size charge corrections, 18 runs: 2 to 5 s each on 4 vCPUs, summing to 50 s.", "Its runs, timed or not, include those on the perfect crystal, and the semilocal search for the defect's structures."]}}